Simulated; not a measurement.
{"formula": "Rh3Pb2Se2", "space_group": "R-3m", "property": "electric field gradients and quadrupole couplings", "method": {"name": "r²SCAN", "program": "dft", "known_error": "In our tests on 74 crystals, 83 quadrupole couplings of various elements lay typically 10% from the measured ones, and within 25% four times in five, though small ones can be far off."}, "notes": ["The gradients are for atoms at rest. Vzz is the tensor's principal value of largest size. A site's number counts its element's sites in the structure's order.", "Spin–orbit coupling is left out, which can move the gradients at and beside Pb. In our tests it moved some heavy elements' by next to nothing, and Bi's in Bi₂Se₃ by over half.", "We haven't compared a gradient at Pb1 and Pb2 with measurement, so the known error doesn't cover it."], "caution": "Some of these results are doubtful; see the notes after them.", "values": {"sites": {"Rh": {"Vzz_1e21_V_per_m2": -1.75, "asymmetry": 0.07}, "Pb1": {"Vzz_1e21_V_per_m2": -59.1, "asymmetry": 0.0, "Vzz_axis": "along c"}, "Pb2": {"Vzz_1e21_V_per_m2": 77.9, "asymmetry": 0.0, "Vzz_axis": "along c (towards a neighbouring Se)"}, "Se": {"Vzz_1e21_V_per_m2": -4.86, "asymmetry": 0.0}}}, "structure": {"cell": {"a": 5.766, "c": 14.632}, "sites": [["Rh", "9d", 0.5, 0, 0.5], ["Pb", "3a", 0, 0, 0], ["Pb", "3b", 0, 0, 0.5], ["Se", "6c", 0, 0, 0.2872]], "relaxed_in": "r²SCAN", "starting_structure": "a calculated one from the Materials Project"}, "ground_state": {"method": "r²SCAN", "program": "dft", "energy_above_hull_meV_per_atom": 0, "magnetic_order": "none"}, "notes_on_the_results": {"notes": ["By Löwdin's projections, Pb1's p orbital along the axis of Vzz holds 0.91 electrons, and the two across it 0.59 each on average; Pb2's p orbital along the axis of Vzz holds 0.50 electrons, and the two across it 0.86 each on average. These counts move charge from anions to cations, so they compare only between sites with like neighbours, and to about 0.03 electron. In our tests such counts followed large changes of a gradient, but not always those of about 10%.", "At Rh and Se, a coarser mesh of k-points may change the gradient by up to a quarter, or by 0.04 × 10²¹ V/m² where it is small."]}, "run_times": {"this_property": ["r²SCAN single point with electric field gradients (7 atoms, 14×14×14 k-mesh): 12 s on 16 vCPUs (AMD EPYC).", "r²SCAN single point with electric field gradients (7 atoms, 11×11×11 k-mesh): 17 s on 4 vCPUs (AMD EPYC).", "r²SCAN single point (7 atoms, 9×9×9 k-mesh): 24 s on 4 vCPUs (AMD EPYC).", "Together these used 5.9 vCPU-minutes."]}}